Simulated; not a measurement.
{"formula": "La5Si2BO13", "space_group": "Pm", "property": "surface energy and band edges", "of": {"face": "(0 0 1)", "terminations": ["O, with La at 0.64 Å beneath it as cut", "O, with 2 O at 0.27 Å beneath it as cut"]}, "method": {"name": "r²SCAN on a slab", "program": "dft"}, "notes": ["The cut parts a slightly buckled plane of atoms, and a face that ends in the whole plane can have very different values.", "The cut breaks 16.0 La–O (2.29 to 2.87 Å) and 1.5 B–O (1.50 Å) bonds per nm², for the two new faces together.", "The slab's two sides differ, so its energy and stress are their means, and any pair of numbers is in the order of the terminations.", "The slab is bare and stoichiometric. A learned potential (PET-OMat) chose its cut.", "The remaining notes are on the crystal's structure and ground state.", "The gap in r²SCAN is typically 20 to 30% too narrow, by our tests."], "caution": "Some of these results are doubtful; see the notes after them.", "structure": {"cell": {"a": 9.532, "b": 7.235, "c": 9.552, "beta": 119.79}, "sites": [["La", "1a", 0, 0, 0], ["La", "1a", 0.2045, 0, 0.7482], ["La", "1a", 0.4925, 0, 0.242], ["La", "1b", 0.2357, 0.5, 0.2309], ["La", "1b", 0.4816, 0.5, 0.9836], ["La", "1b", 0.987, 0.5, 0.7752], ["La", "2c", 0.5872, 0.2482, 0.6713], ["La", "2c", 0.9033, 0.2518, 0.3283], ["Si", "1a", 0.2735, 0, 0.4053], ["Si", "1a", 0.6016, 0, 0.9648], ["Si", "1b", 0.2077, 0.5, 0.5978], ["Si", "1b", 0.6444, 0.5, 0.3704], ["B", "1a", 0.8347, 0, 0.6261], ["B", "1b", 0.8706, 0.5, 0.0316], ["O", "1a", 0.0781, 0, 0.3267], ["O", "1a", 0.2437, 0, 0.005], ["O", "1a", 0.3679, 0, 0.6011], ["O", "1a", 0.6533, 0, 0.5385], ["O", "1a", 0.7064, 0, 0.8729], ["O", "1a", 0.7216, 0, 0.1587], ["O", "1a", 0.8981, 0, 0.5121], ["O", "1b", 0.1116, 0.5, 0.4014], ["O", "1b", 0.2424, 0.5, 0.9933], ["O", "1b", 0.4021, 0.5, 0.6736], ["O", "1b", 0.5701, 0.5, 0.4895], ["O", "1b", 0.7567, 0.5, 0.8525], ["O", "1b", 0.7804, 0.5, 0.123], ["O", "1b", 0.8406, 0.5, 0.4707], ["O", "2c", 0.1453, 0.318, 0.651], ["O", "2c", 0.3331, 0.1821, 0.348], ["O", "2c", 0.4879, 0.182, 0.906], ["O", "2c", 0.5901, 0.319, 0.2537], ["O", "2c", 0.8906, 0.1686, 0.7346], ["O", "2c", 0.9766, 0.3308, 0.0794]], "relaxed_in": "r²SCAN", "starting_structure": "a calculated one from the Materials Project", "slab": {"atoms": 126, "thickness_A": 24.9, "surface_cell": {"a": 7.24, "b": 9.53, "gamma": 90.0}}}, "values": {"mean_surface_energy_J_per_m2": null, "ionisation_energy_eV": null, "electron_affinity_eV": null}, "ground_state": {"method": "r²SCAN", "program": "dft", "energy_above_hull_meV_per_atom": 5, "magnetic_order": "none"}, "notes_on_the_results": {"notes": ["As cut, the slab has an electric field inside, from a polar cut or from charge that passes between its sides, and it wasn't relaxed. Another termination of this face needn't have one. Such a field tilts a slab's levels, and makes its energy depend on its thickness. So its figures are unreliable, and none is given as a value."], "on_the_method": {"known_error": "None applies, since it gives no value."}}, "run_times": {"this_property": ["The learned potential PET-OMat, first guess at the structure, which DFT may not use (42 atoms): 21 s on 4 vCPUs (AMD EPYC).", "The learned potential PET-OMat, screening and relaxations of candidate slabs, 5 runs (at most 128 atoms): from 2.0 min (1 face) to 9.7 min (12 faces) on 16 vCPUs, summing to 20 min.", "r²SCAN single point, 28 runs: from 14 s (42 atoms, 3×3×3 k-mesh) to 8.4 min (126 atoms, 30 k-points, cell with vacuum) on 16 vCPUs, summing to 66 min.", "r²SCAN relaxation in a fixed cell, 4 runs (4 k-points, cell with vacuum): from 63 s (84 atoms, 6 steps) to 2.5 min (126 atoms, 8 steps) on 16 vCPUs (AMD EPYC), summing to 6.9 min.", "r²SCAN single point with band energies, 3 runs: from 17 s (42 atoms, 20 k-points, bands at 1 k-point) to 3.8 min (126 atoms, 6 k-points, bands at 14 k-points, cell with vacuum) on 16 vCPUs, summing to 7.1 min.", "r²SCAN single point with band energies (42 atoms, 12 k-points, bands at 1 k-point): 35 s on 4 vCPUs (AMD EPYC).", "HSE06 single point with band energies (42 atoms, 12 k-points, bands at 1 k-point): 16 s on 32 vCPUs (AMD EPYC).", "HSE06 single point, 2 runs (84 atoms, 4 k-points, cell with vacuum): 3.2 to 3.4 min each on 16 vCPUs (AMD EPYC).", "Together these used 29 vCPU-hours.", "These runs were for 7 cuts of its faces together."]}}